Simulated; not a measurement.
{"formula": "TiMoN2", "space_group": "P4/mmm", "property": "dilute substitutional solute", "of": {"solute": "Ni"}, "method": {"name": "r²SCAN supercell, relaxed in a fixed cell and corrected for its strain", "program": "dft", "known_error": "In pure non-magnetic metals, plain r²SCAN missed 22 measured heats of solution by 0.13 eV on average and up to 0.5, 32 changes of volume by 0.6 Å³ and up to 3.8, with transition metals' the worst, and 18 bindings with a vacancy by 0.07 eV and up to 0.2, and all three heats at saturation were 0.3 to 0.7 eV too high; no compound was checked; no magnet was checked in this functional."}, "notes": ["One atom of Ni took the place of one of Mo or Ti or N in an antiferromagnetic supercell of 72 atoms that repeats every 9.6 Å, and the atoms were relaxed in the fixed cell. Each of four unlike sites was calculated.", "No site between the atoms was calculated. Each relaxation kept its starting symmetry, so a lower form with less would have been missed. Zero-point motion and the entropy of vibrations are left out.", "An element's sites are numbered in the order in which the structure lists them."], "caution": "The crystal's structure or ground state is in some doubt; see the notes after the results.", "structure": {"cell": {"a": 3.03, "c": 4.3}, "sites": [["Ti", "1a", 0, 0, 0], ["Mo", "1d", 0.5, 0.5, 0.5], ["N", "1b", 0, 0, 0.5], ["N", "1c", 0.5, 0.5, 0]], "relaxed_in": "r²SCAN", "starting_structure": "an ordered model of a disordered alloy, made by putting other elements into a structure from the Materials Project or the Crystallography Open Database and relaxing it with the learned potential PET-OMat"}, "values": {"heat_of_solution_from_its_element_eV": null, "heat_of_solution_at_saturation_eV": null, "change_of_volume_Å3_per_solute_atom": null}, "ground_state": {"method": "r²SCAN", "program": "dft", "energy_above_hull_meV_per_atom": 195, "magnetic_order": "antiferromagnetic"}, "notes_on_the_results": {"notes": ["With the Ni on Mo, a check fails. The crystal itself has a lower form, into which the defect lets it relax. With the atom put back, the supercell of 72 atoms relaxes to 55 meV per atom under the crystal, or 3.95 eV in all. There Mo has moved furthest, by 0.26 Å, and to within 0.1 Å the space group is P-1. It changes the moments of atoms over 5.3 Å away by up to 0.6 μB, so the supercell has left the crystal's magnetic state. So the numbers below are only as calculated, and none counts as a value.", "Its heat of solution on Mo is 0.21 eV, counted from ferromagnetic fcc Ni (space group Fm-3m). That is for the growth of the host that favours the solute most, with a chemical potential, counted from the element at 0 K, of 0.00 eV for Mo, in equilibrium with solid Mo₅N₆ (structure by analogy) and solid TiN from the Materials Project. It would be 1.56 eV on Ti, 2.60 eV on N1 and 3.33 eV on N2, in the growth that favours each. At saturation the heat on Mo is 0.48 eV, with chemical potentials, counted from the elements at 0 K, of −0.28 eV for Ni and 0.00 eV for Mo, in equilibrium with solid Mo₅N₆ (structure by analogy), solid TiN from the Materials Project and solid Mo₃Ni₂N from the Materials Project. That heat depends on how stable solid Mo₅N₆ really is, for which only a predicted structure was used. The higher that is, the less dissolves. The host lies 195 meV per atom above its competing phases, which set the chemical potentials. Its own atoms' are on average that much higher, and one element's may be several times that, which would shift the heats.", "Relaxing moves the nearest atoms: 6 N by 0.05 Å inwards on average. By the cell's stress and the host's bulk modulus, each atom of Ni would shrink the crystal by 3.0 Å³, or 31% of a mean atom's volume. The Ni has a moment of 1.46 μB. A real solute's may fluctuate or be screened, which this calculation can't show, and its size and heat depend on it. The cell has a net moment of 0.84 μB, along the solute's.", "With the Ni on Ti, a check fails. The crystal itself has a lower form, into which the defect lets it relax. With the atom put back, the supercell of 72 atoms relaxes to 55 meV per atom under the crystal, or 3.95 eV in all. There Mo has moved furthest, by 0.26 Å, and to within 0.1 Å the space group is P-1. It changes the moments of atoms over 5.3 Å away by up to 0.7 μB, so the supercell has left the crystal's magnetic state. With the Ni on N1, a check fails. The crystal itself has a lower form, into which the defect lets it relax. With the atom put back, the supercell of 72 atoms relaxes to 55 meV per atom under the crystal, or 3.95 eV in all. There Mo has moved furthest, by 0.26 Å, and to within 0.1 Å the space group is P-1. With the Ni on N2, a check fails. The crystal itself has a lower form, into which the defect lets it relax. With the atom put back, the supercell of 72 atoms relaxes to 55 meV per atom under the crystal, or 3.95 eV in all. There Mo has moved furthest, by 0.26 Å, and to within 0.1 Å the space group is P-1. That bears on no value, but does on any figure above for that site or pair.", "The remaining notes are on the crystal's structure and ground state.", "Only some starts reach its moments, and DFT often gives such a metal moments that the real one lacks, so this one's may not be real."]}, "run_times": {"this_property": ["Choice of a supercell: 2 s on 16 vCPUs (AMD EPYC).", "r²SCAN single point, 19 runs (spin-polarised): from 48 s (8 atoms, 1,944 k-points) to 9.2 min (72 atoms, 6×6×6 k-mesh) on 16 vCPUs (AMD EPYC), summing to 77 min.", "r²SCAN relaxation in a fixed cell, 8 runs (72 atoms, 3×3×3 k-mesh, spin-polarised): from 2.4 min (7 steps) to 5.6 min (12 steps) on 16 vCPUs (AMD EPYC), summing to 31 min.", "Together these used 29 vCPU-hours.", "Its runs, timed or not, include those on the perfect crystal, but not any shared ones behind its elements' energies and its competing phases."]}}